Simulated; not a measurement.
{"formula": "Sc3CrC4", "space_group": "Immm", "property": "orbital make-up of the electronic states", "method": {"name": "r²SCAN, with Löwdin's projections of the states", "program": "our DFT code", "known_error": "In our tests on 61 crystals, our DFT code and VASP agreed within 0.05 eV on a centre and 1 point on a share nine times in ten, but another choice of orbitals often changes a share by 10 to 60% of itself, and typically moves a centre by 0.1 eV, or by 0.3 for an early metal's d and 0.7 for a metal's p."}, "notes": ["Our DFT code projects the states on free atoms' orbitals, made orthogonal by Löwdin's method, and our own script averages over energy, so counts and shares are approximate.", "A shell's centre is the mean energy of the middle 80% of its filled states, over all its element's atoms, and its marks are the means around their 10% and 90% points. Its count includes its share of the bonds, so a formally empty shell has one too.", "Energies are from the Fermi level, and states are counted down to −17 eV. A shell may have gaps between its marks, so its centre is a mean and needn't be a level. Weight in a distant band can pull a mark far out, and the centre too.", "Densities of states are of both spins, and are converged to about 5%, except beside narrow peaks and in dips. Those at the Fermi level are averaged over about 0.1 eV, so beside a steep edge they take in its tail.", "The rest of the states lies in shells that aren't named, such as most elements' outer s, or in no orbital, as between the atoms. Most metals' empty p shells aren't projected on, so their neighbours' counts and shares take in part of that weight.", "The d shell of Sc is wide enough to take in part of the neighbours' states, so its weight in the filled states and at the Fermi level can be too high.", "The remaining notes are on the crystal's structure and ground state.", "r²SCAN can give a metal moments that are too large, or that the real one lacks, and can choose the wrong order."], "structure": {"cell": {"a": 3.408, "b": 4.453, "c": 12.168}, "sites": [["Sc", "2a", 0, 0, 0], ["Sc", "4j", 0.5, 0, 0.3089], ["Cr", "2c", 0.5, 0.5, 0], ["C", "8l", 0, 0.3366, 0.3741]], "relaxed_in": "r²SCAN", "starting_structure": "a calculated one, made by putting other elements into a structure from the Materials Project or the Crystallography Open Database and relaxing it with the learned potential PET-OMat"}, "values": {"filled_shells": {"Sc 3d": {"electrons_per_atom": 1.8, "centre_eV": -3.0, "lower_mark_eV": -8.8, "upper_mark_eV": -0.7}, "Cr 3d": {"electrons_per_atom": 4.9, "centre_eV": -2.5, "lower_mark_eV": -5.6, "upper_mark_eV": -1.0}, "C 2p": {"electrons_per_atom": 3.4, "centre_eV": -4.35, "lower_mark_eV": -8.8, "upper_mark_eV": -1.2}}, "states_at_the_fermi_level_per_eV_per_atom": 0.071, "mean_states_per_eV_per_atom_in_ranges_from_the_fermi_level": {"−1.5 to 0 eV": 0.44, "−0.3 to 0 eV": 0.058, "0 to 0.3 eV": 0.15, "0 to 1.5 eV": 0.41}, "shares_at_the_fermi_level_percent": {"C 2p": 40, "Sc 3d": 39, "Cr 3d": 18, "the rest": 4}, "states_at_the_fermi_level_per_eV_per_atom_of_its_element": {"Sc 3d": 0.074, "Cr 3d": 0.1, "C 2p": 0.057}}, "ground_state": {"method": "r²SCAN", "program": "our DFT code", "energy_above_hull_meV_per_atom": 0, "magnetic_order": "antiferromagnetic"}, "notes_on_the_results": {"notes": ["Within 1.5 eV of the Fermi level the density of states, per eV and atom and averaged over about 0.1 eV, is highest (0.89) at −1.35 eV. It stays above half of that from −1.88 to −0.83 eV, which reaches beyond those 1.5 eV. Within 1.5 eV of the Fermi level it is lowest (0.046) at −0.10 eV."]}, "run_times": {"this_property": ["Our DFT code, r²SCAN single point with density of states (16 atoms, 486 k-points, 2,560-point k-mesh for the density of states, spin-polarised): 2.0 min on 16 vCPUs (AMD EPYC)."]}}